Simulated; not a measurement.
{"material": "amorphous SiO₂/largely crystalline HfO₂ with an oxide layer of 50% La and 50% Sc", "family": "dipole layers between amorphous silica and largely crystalline hafnia", "design": {"dopant": "La", "codopant": "Sc", "share": 50}, "added_cations_1e14_per_cm2": {"La": 3.63, "Sc": 3.63}, "method": "Learned potentials made this structure. NEP89 quenched the two films, and PET-MAD relaxed them, and then, with every mass set to 25 u, melted the middle of the stack at 5000 K, held it at 3200 K for 4.5 ps, cooled it to 1400 K in 9 ps and then to 100 K, and relaxed it. r²SCAN at 500 eV (PAW, Γ point, dipole correction) then relaxed it for up to 12 steps, towards 0.12 eV/Å. Atoms tagged 0 stayed where the potentials put them, and those tagged 2 moved as one body. The undoped stacks' and crystalline oxides' values were calculated beforehand in the DFT code, with the same PAW files. A threshold shift is the vacuum step of a blank, which is the same stack with a layer of HfO₂, less this stack's.", "check_against_measurements": "This method missed its check: for six elements, differences between mean shifts were 0.32 V off, where 0.25 was allowed and predicting no change gives 0.44. That supports a large change's direction, and not its size. The other quantities are unchecked. Measured with Sc alone, in other stacks: −0.05 V for a whole film of its oxide, with fixed charge taken out (Adachi et al., ECS Transactions 11(4), 157, 2007).", "limits": "There is no silicon channel, gate metal or fixed charge, and the layer was put at the interface by hand. The potentials have no explicit long-range electrostatics. PET-MAD's energies favour large dipoles more than r²SCAN's do, so it probably exaggerates differences between layers. The slab's free faces can set its gap. The melt's height is fixed by an assumed volume for each oxide, which the added thickness mostly repeats.", "note": "This is one small glass. Its step scatters from glass to glass by 0.6 to 1.2 V, depending on the layer, so only the mean of many is a prediction. A state's shares are as the DFT code divides it among the atoms, and another division would give other shares.", "zero_of_the_shifts": "The blank only adds HfO₂ to HfO₂, which should shift nothing, yet its vacuum step lies 0.26 ± 0.05 V from that of the stack with no layer, for an unknown cause. So the zero of these shifts is unsure by about that much, and those from the blank were mostly more negative than the measured ones.", "threshold_shift_of_all_cells_V": {"mean": -0.437, "standard_error": 0.065, "cells": 128, "mean_from_the_stack_with_no_layer": -0.172}, "r2SCAN": {"vacuum_step_hafnia_less_silica_eV": -0.995, "slab_gap_eV": 3.682, "highest_filled_state_shares": {"Si": 0.01, "O": 0.93, "Hf": 0.03, "Sc": 0.02, "La": 0.0}, "lowest_empty_state_shares": {"Si": 0.0, "O": 0.4, "Hf": 0.6, "Sc": 0.0, "La": 0.0}, "threshold_shift_V": -0.533, "largest_force_left_eV_per_angstrom": 0.096, "dopants": {"La": {"effective_coordination_number": 4.69, "oxygen_bond_angstrom": 2.38, "share_of_its_oxygens_on_Si": 0.88, "share_of_its_oxygens_on_Hf": 0.38}, "Sc": {"effective_coordination_number": 4.9, "oxygen_bond_angstrom": 2.071, "share_of_its_oxygens_on_Si": 0.28, "share_of_its_oxygens_on_Hf": 0.83}}, "Si_O_Si_bridges": 38, "oxygens_on_one_Si": 20, "O_O_bonds": 0}, "structure_from_the_learned_potentials": {"cell_angstrom": [10.5, 10.5, 29.0], "elements": "Si O O O O O O O O O Si O Si O O Si Si Si O O O O Si O O O O O Si O O Si O O O Si Si O O O O O O O O Si O Si O O Si Si Si O Si Si Si Si O O Si O O Si O O O Si O O Si O O O Hf Hf Hf O O Hf Hf O O O O Hf O O O Hf O O Hf O O O Hf O O Hf Hf Hf O Hf O O O O Hf O Hf O O O Hf Hf O O O O Hf O Hf O Hf O O O O Hf O O O O O O O Hf O O O O Hf Hf O Sc O O O O Sc O Sc La La O O O O La O O Sc La", "tags": "10111111100010110000100100100100111111000100100010111111100011001100011121121111111122221112121212122121122122222111212221212212122211211121122211111111111111111111", "positions_angstrom": [[6.947, 3.414, 13.602], [1.604, 3.578, 8.567], [8.855, 1.67, 9.625], [0.26, 2.93, 10.714], [6.522, 0.626, 14.997], [7.938, 9.77, 9.914], [6.85, 7.776, 11.463], [8.551, 2.782, 16.072], [5.301, 9.626, 10.496], [5.848, 6.997, 8.93], [1.526, 3.075, 7.034], [8.261, 9.441, 5.303], [10.14, 1.468, 10.592], [1.726, 1.472, 6.969], [0.467, 8.141, 9.762], [10.024, 6.948, 10.412], [8.939, 3.014, 5.949], [4.393, 4.19, 6.976], [9.164, 0.213, 7.426], [5.529, 4.785, 5.918], [6.953, 10.077, 12.536], [5.599, 0.946, 6.132], [9.341, 0.075, 5.809], [0.319, 5.519, 10.08], [7.541, 5.536, 7.488], [2.897, 3.779, 6.371], [2.062, 4.55, 14.976], [0.413, 10.182, 5.547], [8.28, 0.438, 8.747], [6.145, 3.388, 15.05], [4.138, 5.215, 8.209], [7.196, 8.347, 5.935], [2.522, 4.139, 10.895], [7.923, 2.244, 13.128], [0.432, 0.314, 9.806], [3.211, 0.197, 13.074], [1.244, 9.491, 9.396], [7.736, 4.827, 13.881], [1.435, 9.415, 7.787], [3.192, 10.084, 5.898], [8.231, 4.339, 5.246], [2.057, 9.665, 12.649], [5.116, 2.912, 7.672], [6.744, 0.899, 8.462], [8.589, 6.799, 9.55], [7.1, 5.345, 5.928], [7.702, 2.66, 6.973], [7.386, 6.855, 8.431], [2.709, 9.868, 10.006], [7.171, 6.848, 5.248], [1.143, 4.125, 10.076], [4.512, 6.289, 9.4], [6.12, 9.972, 13.963], [9.889, 0.892, 12.088], [4.1, 9.247, 9.489], [9.439, 1.704, 13.455], [6.819, 9.317, 11.068], [1.708, 10.411, 6.53], [7.702, 8.119, 7.465], [9.097, 1.572, 5.158], [2.952, 5.905, 15.004], [5.77, 3.639, 12.498], [4.488, 10.1, 8.127], [6.295, 1.896, 7.27], [9.924, 7.336, 11.972], [4.557, 9.874, 13.538], [5.653, 8.899, 5.953], [4.717, 10.113, 6.518], [10.487, 3.394, 6.46], [4.824, 5.491, 10.748], [7.144, 8.14, 16.283], [3.624, 7.658, 9.403], [4.605, 6.024, 23.842], [1.402, 4.57, 17.962], [10.281, 5.613, 18.361], [6.044, 9.527, 22.316], [2.386, 0.88, 16.394], [2.052, 7.253, 14.815], [0.915, 5.958, 20.194], [7.617, 0.635, 19.497], [4.672, 5.916, 18.324], [9.593, 5.215, 16.489], [6.712, 2.516, 19.955], [7.266, 6.576, 16.007], [2.164, 6.026, 23.791], [0.794, 2.526, 22.31], [9.856, 9.525, 23.842], [4.929, 0.776, 22.024], [3.957, 1.133, 18.776], [8.146, 0.86, 16.184], [0.87, 9.439, 16.13], [10.178, 7.776, 22.028], [2.273, 7.77, 19.762], [4.93, 7.775, 22.029], [3.427, 6.036, 19.92], [10.18, 4.276, 22.026], [10.329, 9.553, 18.033], [2.164, 2.526, 23.784], [4.115, 5.648, 13.912], [8.71, 4.274, 23.419], [6.047, 2.525, 22.32], [7.511, 4.404, 19.634], [9.856, 6.025, 23.842], [7.354, 7.866, 19.672], [6.251, 9.644, 20.095], [4.93, 4.274, 22.028], [2.205, 0.773, 21.828], [3.658, 9.728, 16.659], [0.795, 6.026, 22.316], [2.164, 9.529, 23.789], [3.457, 4.273, 23.416], [7.415, 2.528, 23.798], [7.458, 4.271, 21.835], [8.449, 9.106, 16.533], [7.676, 4.628, 16.028], [2.289, 4.285, 19.678], [7.457, 0.781, 21.835], [6.499, 0.766, 17.822], [7.456, 7.775, 21.834], [4.605, 9.525, 23.84], [3.458, 0.774, 23.414], [9.096, 0.767, 18.067], [6.044, 6.024, 22.318], [3.683, 1.502, 12.186], [3.459, 7.774, 23.418], [7.414, 9.529, 23.789], [4.089, 4.001, 18.732], [2.207, 4.277, 21.83], [0.909, 9.462, 20.172], [8.709, 7.775, 23.418], [9.858, 2.524, 23.839], [10.178, 0.775, 22.024], [0.881, 7.654, 18.129], [10.393, 2.912, 13.828], [4.605, 2.523, 23.842], [6.494, 4.461, 17.792], [1.466, 2.494, 20.194], [2.328, 0.626, 19.815], [7.415, 6.026, 23.791], [3.892, 2.268, 16.368], [3.706, 6.067, 16.476], [2.207, 7.775, 21.834], [0.794, 9.526, 22.314], [8.71, 0.775, 23.419], [2.606, 0.959, 14.396], [5.133, 2.468, 17.871], [9.294, 3.991, 19.116], [9.355, 0.48, 14.551], [0.919, 2.12, 16.41], [8.754, 9.257, 19.472], [2.425, 8.156, 16.588], [8.537, 6.41, 19.128], [0.295, 3.68, 15.611], [0.308, 8.835, 13.626], [3.831, 3.102, 14.231], [1.367, 0.296, 18.142], [3.476, 9.441, 20.011], [6.144, 6.082, 20.037], [6.321, 8.139, 17.777], [6.036, 6.268, 12.802], [3.702, 7.775, 18.266], [6.414, 8.581, 14.838], [4.739, 9.658, 18.392], [4.386, 3.09, 10.633]]}, "structure_after_r2SCAN": {"cell_angstrom": [10.5, 10.5, 29.0], "elements": "Si O O O O O O O O O Si O Si O O Si Si Si O O O O Si O O O O O Si O O Si O O O Si Si O O O O O O O O Si O Si O O Si Si Si O Si Si Si Si O O Si O O Si O O O Si O O Si O O O Hf Hf Hf O O Hf Hf O O O O Hf O O O Hf O O Hf O O O Hf O O Hf Hf Hf O Hf O O O O Hf O Hf O O O Hf Hf O O O O Hf O Hf O Hf O O O O Hf O O O O O O O Hf O O O O Hf Hf O Sc O O O O Sc O Sc La La O O O O La O O Sc La", "tags": "10111111100010110000100100100100111111000100100010111111100011001100011121121111111122221112121212122121122122222111212221212212122211211121122211111111111111111111", "positions_angstrom": [[6.614, 3.37, 13.405], [1.604, 3.578, 8.567], [8.841, 1.704, 9.575], [0.214, 2.945, 10.701], [6.119, 0.675, 14.794], [7.942, 9.769, 9.902], [6.918, 7.772, 11.484], [8.145, 2.819, 15.939], [5.283, 9.491, 10.424], [5.848, 6.997, 8.93], [1.526, 3.075, 7.034], [8.261, 9.441, 5.303], [10.098, 1.486, 10.569], [1.726, 1.472, 6.969], [0.425, 8.16, 9.746], [10.002, 6.935, 10.359], [8.939, 3.014, 5.949], [4.393, 4.19, 6.976], [9.164, 0.213, 7.426], [5.529, 4.785, 5.918], [6.772, 10.138, 12.426], [5.599, 0.946, 6.132], [9.341, 0.075, 5.809], [0.293, 5.529, 9.979], [7.541, 5.536, 7.488], [2.897, 3.779, 6.371], [1.688, 4.57, 14.708], [0.413, 10.182, 5.547], [8.28, 0.438, 8.747], [5.769, 3.389, 14.826], [4.138, 5.215, 8.209], [7.196, 8.347, 5.935], [2.43, 4.179, 10.946], [7.638, 2.234, 12.949], [0.415, 0.338, 9.798], [2.875, 0.191, 12.771], [1.22, 9.502, 9.4], [7.408, 4.785, 13.675], [1.435, 9.415, 7.787], [3.192, 10.084, 5.898], [8.231, 4.339, 5.246], [1.757, 9.634, 12.343], [5.116, 2.912, 7.672], [6.744, 0.899, 8.462], [8.581, 6.796, 9.516], [7.1, 5.345, 5.928], [7.702, 2.66, 6.973], [7.386, 6.855, 8.431], [2.702, 9.865, 9.966], [7.171, 6.848, 5.248], [1.095, 4.139, 10.07], [4.485, 6.321, 9.364], [5.785, 10.032, 13.736], [9.724, 0.912, 12.036], [4.064, 9.215, 9.434], [9.15, 1.739, 13.349], [6.796, 9.285, 11.017], [1.708, 10.411, 6.53], [7.702, 8.119, 7.465], [9.097, 1.572, 5.158], [2.591, 5.909, 14.74], [5.458, 3.534, 12.292], [4.488, 10.1, 8.127], [6.295, 1.896, 7.27], [9.85, 7.252, 11.912], [4.259, 9.92, 13.22], [5.653, 8.899, 5.953], [4.717, 10.113, 6.518], [10.487, 3.394, 6.46], [4.716, 5.553, 10.726], [6.72, 8.147, 16.023], [3.566, 7.653, 9.264], [4.058, 6.011, 23.534], [0.851, 4.564, 17.634], [9.761, 5.666, 18.083], [5.497, 9.514, 22.008], [2.024, 0.888, 16.106], [1.728, 7.268, 14.528], [0.375, 5.938, 19.898], [7.128, 0.618, 19.239], [4.168, 5.87, 18.081], [9.143, 5.298, 16.204], [6.186, 2.51, 19.666], [6.795, 6.588, 15.67], [1.616, 6.013, 23.483], [0.246, 2.514, 22.002], [9.309, 9.513, 23.534], [4.382, 0.764, 21.716], [3.414, 1.126, 18.413], [7.726, 0.914, 15.992], [0.426, 9.344, 15.84], [9.631, 7.764, 21.72], [1.783, 7.768, 19.474], [4.383, 7.762, 21.721], [2.878, 6.001, 19.636], [9.632, 4.264, 21.718], [9.845, 9.506, 17.734], [1.616, 2.514, 23.476], [3.796, 5.635, 13.71], [8.162, 4.262, 23.111], [5.5, 2.513, 22.012], [6.995, 4.398, 19.347], [9.309, 6.013, 23.534], [6.835, 7.868, 19.375], [5.728, 9.633, 19.81], [4.382, 4.262, 21.72], [1.658, 0.761, 21.52], [3.236, 9.692, 16.374], [0.247, 6.014, 22.008], [1.616, 9.517, 23.481], [2.91, 4.261, 23.108], [6.867, 2.516, 23.49], [6.91, 4.259, 21.527], [8.045, 9.073, 16.303], [7.242, 4.636, 15.804], [1.737, 4.261, 19.355], [6.91, 0.769, 21.527], [6.037, 0.763, 17.572], [6.909, 7.763, 21.526], [4.057, 9.512, 23.532], [2.91, 0.762, 23.106], [8.653, 0.757, 17.863], [5.496, 6.012, 22.01], [3.345, 1.497, 11.891], [2.911, 7.762, 23.11], [6.867, 9.517, 23.481], [3.537, 3.962, 18.436], [1.66, 4.265, 21.522], [0.377, 9.458, 19.867], [8.161, 7.763, 23.11], [9.31, 2.512, 23.531], [9.631, 0.763, 21.716], [0.402, 7.623, 17.856], [10.049, 2.981, 13.72], [4.058, 2.511, 23.534], [5.967, 4.481, 17.523], [0.916, 2.475, 19.882], [1.796, 0.621, 19.49], [6.867, 6.014, 23.483], [3.503, 2.28, 16.025], [3.26, 6.08, 16.242], [1.659, 7.763, 21.526], [0.247, 9.513, 22.006], [8.162, 0.763, 23.111], [2.233, 0.921, 14.101], [4.657, 2.468, 17.571], [8.774, 4.014, 18.823], [9.002, 0.538, 14.452], [0.578, 2.124, 16.194], [8.238, 9.227, 19.198], [2.003, 8.13, 16.325], [7.98, 6.405, 18.776], [-0.039, 3.751, 15.504], [0.001, 8.868, 13.444], [3.407, 3.128, 13.867], [0.924, 0.196, 17.8], [2.953, 9.461, 19.739], [5.615, 6.076, 19.763], [5.868, 8.163, 17.478], [5.803, 6.355, 12.778], [3.256, 7.769, 18.039], [6.019, 8.622, 14.587], [4.252, 9.657, 18.121], [4.233, 3.103, 10.399]]}, "run_times": ["melt and quench of 2 cells with the learned potential PET-MAD, 64 runs (164 atoms): 2,180 to 5,998 s each on 4 vCPUs (AMD EPYC, Intel Xeon).", "r²SCAN relaxation, 128 runs (164 atoms): 141 to 934 s each on 16 vCPUs (AMD EPYC, Intel Xeon).", "HSE06 single point, 4 runs (164 atoms): 595 to 769 s each on 16 vCPUs (AMD EPYC, Intel Xeon)."]}